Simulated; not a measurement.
{"formula": "LiTlPaSe3", "space_group": "P2_1/m", "property": "altermagnetism and spin splitting", "method": {"name": "r²SCAN+rVV10", "program": "dft", "known_error": "Its classing of a given order agreed with a second analysis for all 137 antiferromagnets in our tests, so it is as sure as the calculated order and structure."}, "notes": ["These values belong to the calculated collinear order, which may well not be the real one, and another order would have others.", "The values leave out spin–orbit coupling.", "The remaining notes are on the crystal's structure and ground state.", "Few compounds of Pa have been made, so a missing competing phase is likelier than usual.", "A partly filled 5f shell has several states in r²SCAN, and a calculation can end in one that is up to 0.1 eV per atom above the lowest, with another gap and another ranking of the magnetic orders.", "The moments on protactinium are the spins alone, without the orbital moment, which opposes the spin and is usually as large or larger. The real moments on protactinium, and their order, may be quite different, or they may vanish.", "r²SCAN puts the filled 5f levels of protactinium too high and the empty ones too low, so the real gap may be much wider than r²SCAN's.", "With spin–orbit coupling a gap in r²SCAN+rVV10 is usually too narrow, so it needn't be nearer the real one than the gap without.", "r²SCAN+rVV10 can choose the wrong magnetic order, or give one to a crystal that really has none."], "caution": "The crystal's structure or ground state is in some doubt; see the notes after the results.", "structure": {"cell": {"a": 8.896, "b": 4.255, "c": 9.257, "beta": 103.57}, "sites": [["Li", "2e", 0.0784, 0.25, 0.0923], ["Tl", "2e", 0.1956, 0.25, 0.7517], ["Pa", "2e", 0.6782, 0.25, 0.6592], ["Se", "2e", 0.1198, 0.25, 0.3757], ["Se", "2e", 0.5456, 0.25, 0.3374], ["Se", "2e", 0.7914, 0.25, 0.9655]], "relaxed_in": "r²SCAN+rVV10", "starting_structure": "a calculated one from the Alexandria database"}, "values": {"is_altermagnet": false, "largest_spin_moment_within_a_sphere_μB": 0.95}, "ground_state": {"method": "r²SCAN+rVV10", "program": "dft", "energy_above_hull_meV_per_atom": 38, "magnetic_order": "antiferromagnetic"}, "notes_on_the_results": {"notes": ["In the calculated order, spins are opposed in all of the Pa–Pa pairs at 4.25 Å and in half at 4.35 Å. The real crystal's pattern can be another.", "It isn't an altermagnet, since a translation takes one spin's atoms to the other's, which makes the two spins' bands the same at every k-point. None of the orders that were searched is one.", "The remaining notes are on the crystal's structure and ground state.", "The ground state's band edges weren't searched for again with spin–orbit coupling, so its gap with that may be too wide."]}}